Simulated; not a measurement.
{"formula": "BaLa3Se4", "space_group": "P6_3/mmc", "property": "barrier to an atom's migration", "of": {"atom": "Ba", "mechanism": "vacancy", "path": "the easiest"}, "method": {"name": "r²SCAN+rVV10 in a supercell, on paths from nudged elastic bands in the learned potential PET-MAD", "program": "The DFT code, with UPET 0.3.1 and ASE 3.30 for the paths", "known_error": "For vacancies in eight pure metals in our tests, plain r²SCAN missed measured barriers by 0.12 eV on average."}, "notes": ["The barrier is the least energy, above the lowest form of one isolated vacancy, at which the hops that were found join into an endless path. The energy to make the vacancy, its binding to other defects, and zero-point motion are left out.", "The supercell has 64 atoms and repeats every 8.7 Å, with the crystal's lattice held. The vacancy is neutral, since the crystal is a metal.", "The potential's own figures and the size corrections come from structures that the learned potential PET-MAD relaxed and DFT didn't. The potential was trained on r²SCAN.", "Each energy has its own size correction, for the strain between the defect and its periodic copies, which the potential finds in a cell of 256 atoms.", "The search follows a limited number of forms and hops, and can miss a lower path.", "Fixed settings of the search for hops, unless a run says otherwise: BFGS relaxes the defect's forms to 0.015 eV/Å or for 150 steps, whichever comes first. Each hop is first relaxed halfway along, in up to 5 of the roomiest ways past the atoms in between. Only hops that may bear on a barrier, and a few more, get a band, by one of those ways. Another way gets one only if its middle lies below that band's top, so a lower way can be missed. A band starts with 5 to 9 images between its ends, and has springs of 1 eV/Å² and the improved tangent. FIRE moves it to 0.3 eV/Å or for 25 steps, and then, with its top image climbing and looser limits for the others, to 0.04 eV/Å or for 80 steps. A band that passes a resting place is split there. A top image that hasn't settled is then moved on its own, by BFGS. A hop is given up if its ends relax to other places, if over 0.12 eV/Å is left on its top image, or if an atom jumps over 2.2 Å between images. In a larger cell BFGS relaxes each form and saddle to 0.01 eV/Å or for 110 steps, with a saddle kept from moving along its unstable mode, or along its band if none is found. It counts as lost there if its fastest atom's distance to one of its 4 nearest neighbours changes by over 0.3 Å. Any band still running 120 minutes into the search is stopped, and so is any relaxation at 180 minutes.", "Fixed settings of the denser bands in PET-MAD: up to 12 hops that still have no saddle, and may decide the easiest path or the barrier that was asked for, get such bands from two starts, and keep the lower. Those have 7 to 35 images between their ends, whatever number the run has set, and springs of 5 eV/Å². FIRE moves them whole for up to 250 steps, and only then do their top images climb, by BFGS. They are given up 220 minutes into the search, and in this potential the search's other two limits on time are 180 minutes longer than usual.", "Fixed settings of DFT's correction of a hop: it takes up to 10 quasi-Newton steps, which start from the potential's force constants and move no atom over 0.2 Å. They end once the next is predicted to change the energy by under 0.02 eV, or 0.06 after the last that is allowed, and that change is added. A saddle whose first forces reach 0.15 eV/Å (rms) is also tested by a step off it, if any step is left."], "structure": {"cell": {"a": 4.345, "c": 29.068}, "sites": [["Ba", "2c", "1/3", "2/3", 0.25], ["La", "2a", 0, 0, 0], ["La", "4f", "1/3", "2/3", 0.6183], ["Se", "4e", 0, 0, 0.1788], ["Se", "4f", "1/3", "2/3", 0.0597]], "relaxed_in": "r²SCAN+rVV10", "starting_structure": "a calculated one from the Alexandria database"}, "values": {"barrier_eV": 1.14, "path_crosses_the_crystal": "in the ab plane", "hops_calculated_in_DFT": [{"between": "two Ba sites", "length_Å": 4.34, "direction": "along a", "saddle_above_the_lowest_form_eV": 1.14}], "neighbours_of_the_moving_atom": {"at_the_limiting_saddle": "4 Se at 3.05 to 3.24 Å, 2 more Se at 3.91 Å and 2 La at 4.04 Å", "nearest_other_atom_there": "Ba at 3.67 Å", "nearest_Se_there_had_they_not_moved": "2.84 to 3.21 Å", "nearest_Se_when_it_is_on_its_lattice_site": "6 at 3.25 Å"}, "size_correction_in_the_barrier_eV": 0.04, "by_the_learned_potential_alone": {"barrier_eV": 1.08, "energies_along_the_limiting_hop_without_size_correction_eV": [0.0, 0.21, 0.69, 0.99, 1.05, 1.0, 1.05, 0.99, 0.7, 0.22, 0.0], "limiting_hop_bows_by_Å": 0.7}}, "ground_state": {"method": "r²SCAN+rVV10", "program": "dft", "energy_above_hull_meV_per_atom": 25, "magnetic_order": "none"}, "notes_on_the_results": {"notes": ["For the vacancy, DFT's energy is that of a structure which the potential relaxed and DFT didn't, since DFT's forces on it were already small.", "In the potential, and before any correction for the cell's size, the limiting hop has a resting place on the way, 0.05 eV below the saddle.", "On the potential's vacancy and saddle, r²SCAN+rVV10 found forces of 0.06 eV/Å (rms). Relaxing the saddle in r²SCAN+rVV10 moved atoms by up to 0.14 Å. That took 1 step for the saddle.", "No barrier is given for all three directions, since Ba's sites don't join up in all three directions by hops of up to 6.2 Å, the longest that the search follows in so small a supercell.", "In the supercell the potential has 1.05 eV for the saddle that limits its own easiest path, and on the same structures, with no atom moved, a second potential, PET-OMat, has 1.02 eV."]}, "run_times": {"this_property": ["The learned potential PET-MAD, relaxations and nudged elastic bands for a vacancy's hops, then single points of the smaller cell in PET-OMat (63 atoms, at least 1 path, minima and saddles relaxed again with 255 atoms): 82 s on 16 vCPUs (AMD EPYC).", "The learned potential PET-MAD, finite-difference Hessian to precondition DFT's steps, 2 runs (63 atoms): 42 to 71 s each on 4 vCPUs (AMD EPYC).", "r²SCAN+rVV10 single point, 3 runs (63 atoms, 50 k-points): 1.7 to 6.2 min each on 16 vCPUs, summing to 10 min.", "Together these used 3.1 vCPU-hours."]}}